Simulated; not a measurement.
{"formula": "Sc3TaIr4", "space_group": "I4/mmm", "property": "electric field gradients and quadrupole couplings", "method": {"name": "r²SCAN", "program": "dft", "known_error": "These runs use's own PAW data, which differ from the ground state's."}, "notes": ["The gradients are for atoms at rest. Vzz is the tensor's principal value of largest size. A coupling is the size of eQVzz/h, for the isotope's tabulated quadrupole moment Q (Stone, IAEA, INDC(NDS)-0833, 2021). A site's number counts its element's sites in the structure's order.", "Spin–orbit coupling is left out, which can move the gradients at and beside Ta and Ir. In our tests it moved some heavy elements' by next to nothing, and Bi's in Bi₂Se₃ by over half."], "caution": "Some of these results are doubtful; see the notes after them.", "structure": {"cell": {"a": 4.63, "c": 12.358}, "sites": [["Sc", "2a", 0, 0, 0], ["Sc", "4e", 0, 0, 0.2488], ["Ta", "2b", 0, 0, 0.5], ["Ir", "8g", 0, 0.5, 0.1212]], "relaxed_in": "r²SCAN", "starting_structure": "a calculated one from the Alexandria database"}, "values": {"sites": {"Sc1": {"Vzz_1e21_V_per_m2": 1.65, "asymmetry": 0.0, "isotope": "45Sc", "quadrupole_coupling_size_MHz": 8.76, "highest_NQR_line_MHz": 1.88}, "Sc2": {"Vzz_1e21_V_per_m2": 0.73, "asymmetry": 0.0, "isotope": "45Sc", "quadrupole_coupling_size_MHz": 3.89, "highest_NQR_line_MHz": 0.834}, "Ta": {"Vzz_1e21_V_per_m2": null}, "Ir": {"Vzz_1e21_V_per_m2": -8.48, "asymmetry": 0.82, "Vzz_axis": "along c (towards a neighbouring Ir)", "isotope": "191Ir", "quadrupole_coupling_size_MHz": 167, "highest_NQR_line_MHz": 92.6}}}, "ground_state": {"method": "r²SCAN", "program": "dft", "energy_above_hull_meV_per_atom": 73, "magnetic_order": "none"}, "notes_on_the_results": {"notes": ["In 10²¹ V/m², Vzz comes out as +0.09 (asymmetry 0.00) at Ta. That isn't given as a value, since it changes much with the k-points.", "By Löwdin's projections in the DFT code, Ir's d orbitals hold 8.07 electrons, and dxy + dx²−y² − (dxz + dyz)/2 − dz² is +0.08, with z along the axis of Vzz. These counts move charge from anions to cations, so they compare only between sites with like neighbours, and to about 0.03 electron. A positive imbalance makes Vzz more positive, but uneven p orbitals, which aren't counted, often outweigh it.", "The gradient at Ir is less sure than the known error says.", "At Sc1 and Sc2, a coarser mesh of k-points may change the gradient by up to a quarter, or by 0.04 × 10²¹ V/m² where it is small.", "Where the asymmetry is near 1, Vzz's sign and axis say little."]}, "run_times": {"this_property": ["r²SCAN single point with electric field gradients (8 atoms, 3,087 k-points): 2.3 min on 4 vCPUs (Intel Xeon).", "r²SCAN single point with electric field gradients on a coarser k-mesh as a check (8 atoms, 1,600 k-points): 80 s on 4 vCPUs (Intel Xeon).", "r²SCAN single point (8 atoms, 800 k-points): 13 s on 4 vCPUs (AMD EPYC).", "Together these used 15 vCPU-minutes."]}}